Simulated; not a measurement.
{"formula": "Y8IrIn2", "space_group": "C2/m", "property": "plasma frequency and Fermi velocity", "method": {"name": "r²SCAN", "program": "The DFT code and BoltzTraP2 26.3.1", "known_error": "In our tests on 28 metals, its plasma frequencies missed the measured ones by 13% in the median and were mostly too high, most of all in the magnets Fe and FeSn, at 1.7 and 2.6 times the measured."}, "notes": ["BoltzTraP2 interpolated the bands from 494 irreducible k-points. The sums over the Fermi surface are at 300 K, without spin–orbit coupling. The plasma frequency is Drude's, unscreened. All electrons are taken to have one mean free path λ, which isn't calculated. Correlations that make electrons heavier are left out."], "values": {"plasma_frequency_eV": 1.63, "rms_fermi_velocity_1e5_m_per_s": 2.06, "resistivity_times_mean_free_path_1e-16_ohm_m2": 41.3, "lowest_plasma_frequency_eV": 1.51, "highest_plasma_frequency_eV": 1.75, "resistivity_times_mean_free_path_along_best_axis_1e-16_ohm_m2": 37.3, "resistivity_times_mean_free_path_along_worst_axis_1e-16_ohm_m2": 44.7}, "structure": {"cell": {"a": 19.136, "b": 5.131, "c": 6.701, "beta": 107.79}, "sites": [["Y", "4i", 0.0883, 0, 0.4397], ["Y", "4i", 0.1461, 0, 0.983], ["Y", "4i", 0.2854, 0, 0.6842], ["Y", "4i", 0.4804, 0, 0.2096], ["Ir", "2a", 0, 0, 0], ["In", "4i", 0.3211, 0, 0.2593]], "relaxed_in": "r²SCAN", "starting_structure": "a calculated one from the Alexandria database"}, "ground_state": {"method": "r²SCAN", "program": "dft", "energy_above_hull_meV_per_atom": 86, "magnetic_order": "none"}, "notes_on_the_results": {"notes": ["The plasma frequency is 1.75 eV at 7° from the normal to the bc plane, 1.62 at 7° from c and 1.51 along b, with a root mean square of 1.63. On their own k-mesh, these sums have 0.68 states per eV and atom at the Fermi level.", "The resistivity times λ is 37.3 × 10⁻¹⁶ Ω m² at 32° from [101], 42.6 at 21° from [10−1] and 44.7 along b, with a harmonic mean of 41.3."]}, "run_times": {"this_property": ["r²SCAN single point with band energies, 5 runs (11 atoms, 144 k-points): from 14 s (bands at 70 k-points) to 32 s (bands at 494 k-points) on 16 vCPUs (AMD EPYC), summing to 1.9 min.", "BoltzTraP2, band interpolation and Boltzmann transport, 3 runs (11 atoms, 7 bands): from 2 s (70 irreducible k-points) to 4 s (494 irreducible k-points) on 4 vCPUs, summing to 8 s.", "Together these used 31 vCPU-minutes."]}}